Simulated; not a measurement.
{"formula": "C19H24N4O2", "space_group": "P1", "property": "band gap", "method": {"name": "HSE06, without phonons or spin–orbit coupling, but for the values that name the coupling", "program": "dft", "known_error": "In our tests on crystals of molecules or rare-gas atoms, HSE06's gap was 2 to 4.6 eV narrower than our G₀W₀'s and 3.8 narrower than one measured band gap, though 0.3 above one edge of absorption."}, "notes": ["Coordinates of k are in the reciprocal axes of the conventional cell."], "caution": "The crystal's structure or ground state is in some doubt; see the notes after the results.", "structure": {"cell": {"a": 4.592, "b": 9.151, "c": 10.539, "alpha": 76.66, "beta": 84.83, "gamma": 77.16}, "sites": [["C", "1a", 0, 0, 0], ["C", "1a", 0.0308, 0.3341, 0.5514], ["C", "1a", 0.0736, 0.2119, 0.4735], ["C", "1a", 0.1433, 0.8367, 0.8465], ["C", "1a", 0.1465, 0.9803, 0.3319], ["C", "1a", 0.1813, 0.0971, 0.9319], ["C", "1a", 0.2545, 0.2175, 0.3593], ["C", "1a", 0.2892, 0.1031, 0.2889], ["C", "1a", 0.3267, 0.9335, 0.7782], ["C", "1a", 0.3459, 0.0637, 0.8208], ["C", "1a", 0.695, 0.3855, 0.063], ["C", "1a", 0.734, 0.4759, 0.8245], ["C", "1a", 0.7067, 0.5872, 0.5896], ["C", "1a", 0.7684, 0.6252, 0.2654], ["C", "1a", 0.7871, 0.7636, 0.0353], ["C", "1a", 0.8068, 0.4803, 0.4933], ["C", "1a", 0.9276, 0.0896, 0.5143], ["C", "1a", 0.964, 0.9745, 0.4449], ["C", "1a", 0.9791, 0.8691, 0.958], ["H", "1a", 0.1468, 0.677, 0.1662], ["H", "1a", 0.1485, 0.5693, 0.367], ["H", "1a", 0.1263, 0.735, 0.8136], ["H", "1a", 0.1797, 0.8893, 0.2787], ["H", "1a", 0.2444, 0.3645, 0.5611], ["H", "1a", 0.1949, 0.1992, 0.9645], ["H", "1a", 0.3534, 0.4347, 0.925], ["H", "1a", 0.3744, 0.3101, 0.3268], ["H", "1a", 0.36, 0.5133, 0.7218], ["H", "1a", 0.4322, 0.108, 0.201], ["H", "1a", 0.4538, 0.907, 0.6915], ["H", "1a", 0.5393, 0.4408, 0.1305], ["H", "1a", 0.4893, 0.1396, 0.7691], ["H", "1a", 0.5418, 0.6862, 0.5417], ["H", "1a", 0.565, 0.829, 0.0562], ["H", "1a", 0.6098, 0.4469, 0.4671], ["H", "1a", 0.7409, 0.2613, 0.1009], ["H", "1a", 0.7577, 0.6823, 0.9784], ["H", "1a", 0.9034, 0.4247, 0.0593], ["H", "1a", 0.787, 0.0836, 0.603], ["H", "1a", 0.8989, 0.6297, 0.6092], ["H", "1a", 0.8477, 0.8807, 0.478], ["H", "1a", 0.8738, 0.0244, 0.0875], ["H", "1a", 0.9507, 0.2893, 0.6504], ["O", "1a", 0.4963, 0.6259, 0.2648], ["O", "1a", 1.0019, 0.4836, 0.8246], ["N", "1a", 0.5744, 0.4283, 0.9345], ["N", "1a", 0.581, 0.516, 0.7125], ["N", "1a", 0.9247, 0.6843, 0.1583], ["N", "1a", 0.9287, 0.5638, 0.3744]], "relaxed_in": "r²SCAN+rVV10", "starting_structure": "a measured one from the Crystallography Open Database"}, "values": {"band_gap_eV": 4.86, "gap_type": "indirect", "valence_top_at": "zone-boundary point k = (0.5, 0.5, 0)", "conduction_bottom_at": "Γ", "least_direct_gap_eV": 4.94, "least_direct_gap_at": "Γ", "band_gap_with_spin_orbit_eV": 4.86}, "ground_state": {"method": "r²SCAN+rVV10", "program": "dft", "energy_above_hull_meV_per_atom": 125, "band_gap_eV": 3.94, "magnetic_order": "none"}, "notes_on_the_results": {"notes": ["Spin–orbit coupling doesn't change the gap in r²SCAN on this structure, and so is taken not to change HSE06's.", "The remaining notes are on the crystal's structure and ground state.", "The crystal's relaxation moved far from the starting structure.", "Its volume ends 8% smaller than in the measured structure from which it began. The calculation leaves out thermal and zero-point expansion."]}, "run_times": {"this_property": ["HSE06 single point with band energies (49 atoms, 16 k-points, bands at 5 k-points): 30 s on 16 vCPUs (AMD EPYC).", "r²SCAN single point, 2 runs (49 atoms): 9 s (24 k-points) and 19 s (96 k-points) on 16 vCPUs (AMD EPYC).", "r²SCAN single point with band energies, 3 runs (49 atoms, 24 k-points): from 10 s (bands at 15 k-points) to 26 s (bands at 121 k-points) on 16 vCPUs (AMD EPYC), summing to 53 s.", "r²SCAN+SOC single point with band energies (49 atoms, 24 k-points, with a search for the band edges over many further k-points): 2.4 min on 16 vCPUs (AMD EPYC).", "Together these used 69 vCPU-minutes.", "Of these, the runs added for a study of the band edges with spin–orbit coupling (methods run: r²SCAN, r²SCAN+SOC) used 61 vCPU-minutes.", "A calculation may also rest on runs that weren't added for it."]}}